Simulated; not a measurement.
{"formula": "Nb2BP", "space_group": "P6_3/mmc", "property": "plasma frequency and Fermi velocity", "method": {"name": "r²SCAN", "program": "The DFT code and BoltzTraP2 26.3.1", "known_error": "In our tests on 28 metals, its plasma frequencies missed the measured ones by 13% in the median and were mostly too high, most of all in the magnets Fe and FeSn, at 1.7 and 2.6 times the measured."}, "notes": ["BoltzTraP2 interpolated the bands from 176 irreducible k-points. The sums over the Fermi surface are at 300 K, without spin–orbit coupling. The plasma frequency is Drude's, unscreened. All electrons are taken to have one mean free path λ, which isn't calculated. Correlations that make electrons heavier are left out."], "structure": {"cell": {"a": 3.346, "c": 11.69}, "sites": [["Nb", "4f", "1/3", "2/3", 0.6053], ["B", "2a", 0, 0, 0], ["P", "2c", "1/3", "2/3", 0.25]], "relaxed_in": "r²SCAN", "starting_structure": "a calculated one from the Open Quantum Materials Database"}, "values": {"plasma_frequency_eV": 3.41, "rms_fermi_velocity_1e5_m_per_s": 4.8, "resistivity_times_mean_free_path_1e-16_ohm_m2": 21.8, "lowest_plasma_frequency_eV": 2.9, "highest_plasma_frequency_eV": 4.26, "resistivity_times_mean_free_path_along_best_axis_1e-16_ohm_m2": 16.1, "resistivity_times_mean_free_path_along_worst_axis_1e-16_ohm_m2": 26.5}, "ground_state": {"method": "r²SCAN", "program": "dft", "energy_above_hull_meV_per_atom": 41, "magnetic_order": "none"}, "notes_on_the_results": {"notes": ["The plasma frequency is 2.90 eV in the ab plane and 4.26 along c, with a root mean square of 3.41. On their own k-mesh, these sums have 0.27 states per eV and atom at the Fermi level.", "The resistivity times λ is 26.5 × 10⁻¹⁶ Ω m² in the ab plane and 16.1 along c, with a harmonic mean of 21.8."]}, "run_times": {"this_property": ["r²SCAN single point with band energies, 2 runs (8 atoms, 576 k-points): 10 s (bands at 72 k-points) and 11 s (bands at 176 k-points) on 4 vCPUs (AMD EPYC).", "r²SCAN single point with band energies (8 atoms, 576 k-points, bands at 320 k-points): 9 s on 16 vCPUs (AMD EPYC).", "BoltzTraP2, band interpolation and Boltzmann transport, 2 runs (8 atoms, 7 bands): 6 s (72 irreducible k-points) and 7 s (176 irreducible k-points) on 4 vCPUs (AMD EPYC).", "Together these used 4.7 vCPU-minutes."]}}